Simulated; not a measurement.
{"formula": "La2Pd4As3P", "space_group": "P-4m2", "property": "Bader charges", "method": {"name": "r²SCAN, with Bader's analysis of the density", "program": "our DFT code", "known_error": "In our tests on over 100 crystals, our DFT code's and VASP's mean charges of an element differed by 0.01 e in the median, and by about 0.3 e at most, in perchlorates, where our DFT code's match a calculation with all the electrons."}, "notes": ["Sites are numbered by element in the order of the structure's list, and are given only where an element's atoms differ by 0.05 e or more.", "A Bader charge is not an oxidation state: in a salt it's usually smaller, and in an alloy it also counts how the atoms share the space.", "Our own script averages the atoms' charges, and gives any maximum of the density on a bond between two like atoms of a non-metal or metalloid to those atoms.", "Electrons between the atoms, as in an electride, count as an atom's unless the density has a maximum there."], "structure": {"cell": {"a": 4.447, "c": 9.764}, "sites": [["La", "2g", 0, 0.5, 0.2548], ["Pd", "1a", 0, 0, 0], ["Pd", "1b", 0.5, 0.5, 0], ["Pd", "2g", 0, 0.5, 0.6101], ["As", "1c", 0.5, 0.5, 0.5], ["As", "2g", 0, 0.5, 0.8663], ["P", "1d", 0, 0, 0.5]], "relaxed_in": "r²SCAN", "starting_structure": "a calculated one from the Alexandria database"}, "values": {"mean_charges_e": {"La": 1.65, "Pd": -0.4, "As": -0.41, "P": -0.48}, "charges_of_unlike_sites_e": {"As1": -0.27, "As2": -0.48}, "mean_basin_volumes_Å3": {"La": 21.4, "Pd": 18.4, "As": 19.5, "P": 17.9}}, "ground_state": {"method": "r²SCAN", "program": "our DFT code", "energy_above_hull_meV_per_atom": 14, "magnetic_order": "none"}, "run_times": {"this_property": ["Our DFT code, r²SCAN single point with Bader charges (10 atoms, 486 k-points): 46 s on 4 vCPUs (AMD EPYC)."]}}